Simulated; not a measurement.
{"formula": "C14H24Cu2O18", "space_group": "P-1", "property": "band gap and magnetic moments under pressure", "method": {"name": "r²SCAN+rVV10, from cells of slightly less and more volume with the shape and atoms relaxed, at 0 K", "program": "dft", "known_error": "In our tests of r²SCAN on nine mostly stiff crystals without moments, the gap's dE/d ln V was on average 1.0 eV from the measured one and its dE/dP 7 meV per GPa, though a soft crystal's error per GPa can be many times that, and those tests say nothing of a magnet's slopes."}, "notes": ["Its molecules, chains or layers are only weakly bound to one another, so the modulus, and any slope per GPa, is rough.", "The remaining notes are on the crystal's structure and ground state.", "r²SCAN binds monovalent Cu in oxides too weakly against divalent Cu and the metal, by about 0.1 eV for each Cu atom in our test against measurement. So it makes Cu₂O unstable against CuO and Cu, though the real one is stable.", "Without a U, the gap in r²SCAN+rVV10 of a compound with moments on an open d shell can be several times too narrow.", "r²SCAN+rVV10 can choose the wrong magnetic order, or give one to a crystal that really has none."], "caution": "The crystal's structure or ground state is in some doubt; see the notes after the results.", "structure": {"cell": {"a": 6.442, "b": 9.152, "c": 10.871, "alpha": 62.64, "beta": 73.36, "gamma": 65.07}, "sites": [["Cu", "2i", 0.0615, 0.2716, 0.0782], ["H", "2i", 0.0855, 0.9616, 0.7306], ["H", "2i", 0.176, 0.9625, 0.2168], ["H", "2i", 0.2402, 0.1186, 0.7502], ["H", "2i", 0.2705, 0.6254, 0.6642], ["H", "2i", 0.3097, 0.6301, 0.012], ["H", "2i", 0.3516, 0.1237, 0.5979], ["H", "2i", 0.3714, 0.5759, 0.8852], ["H", "2i", 0.3861, 0.3286, 0.3398], ["H", "2i", 0.3677, 0.7483, 0.411], ["H", "2i", 0.4665, 0.112, 0.161], ["H", "2i", 0.491, 0.1887, 0.9933], ["H", "2i", 0.5223, 0.1352, 0.3672], ["C", "2i", 0.0262, 0.5377, 0.4259], ["C", "2i", 0.0834, 0.3809, 0.8101], ["C", "2i", 0.0767, 0.4889, 0.6586], ["C", "2i", 0.1817, 0.6334, 0.3695], ["C", "2i", 0.1989, 0.6021, 0.599], ["C", "2i", 0.2531, 0.6731, 0.4546], ["C", "2i", 0.3039, 0.669, 0.2246], ["O", "2i", 0.0725, 0.4538, 0.8891], ["O", "2i", 0.061, 0.0602, 0.2445], ["O", "2i", 0.1091, 0.2221, 0.8568], ["O", "2i", 0.2682, 0.669, 0.9182], ["O", "2i", 0.3264, 0.0446, 0.6952], ["O", "2i", 0.4471, 0.2157, 0.414], ["O", "2i", 0.3898, 0.2023, 0.079], ["O", "2i", 0.3671, 0.5482, 0.1804], ["O", "2i", 0.3505, 0.8079, 0.1584]], "relaxed_in": "r²SCAN+rVV10", "starting_structure": "a measured one from the Crystallography Open Database"}, "values": {"gap_slope_with_pressure_meV_per_GPa": 68.0, "gap_slope_with_log_volume_eV": -1.46, "least_direct_gap_slope_with_log_volume_eV": -1.35, "log_moment_slope_with_log_volume": null, "hydrostatic_bulk_modulus_GPa": 21.5}, "ground_state": {"method": "r²SCAN+rVV10", "program": "dft", "energy_above_hull_meV_per_atom": 106, "band_gap_eV": 1.83, "magnetic_order": "ferromagnetic", "kind_of_order_is_decided_in_this_method": false}, "notes_on_the_results": {"notes": ["With 2% less and more volume (steps of 0.02 in ln V), and the shape and atoms relaxed, in the same magnetic order, the pressure changes by +0.45 and −0.41 GPa, which is a bulk modulus of 21.5 GPa. Each 1% of volume changes a by 0.44%, b by 0.53% and c by 0.24%, and the angles too.", "The r²SCAN+rVV10 gap changes by +30 meV when squeezed and by −29 meV when stretched, so dE/d ln V is −1.46 eV and dE/dP is 68.0 meV per GPa.", "The least direct gap changes by +28 meV when squeezed and by −26 meV when stretched, so its dE/d ln V is −1.35 eV and its dE/dP is 62.8 meV per GPa.", "The moments are too weak for a slope, at 0.039 μB per atom. From the squeezed cell to the stretched one, the integral of the spin density's size is 0.039, 0.039 and 0.038 μB per atom.", "The remaining notes are on the crystal's structure and ground state.", "The crystal's relaxation moved far from the starting structure.", "Its volume ends 9% smaller and its cell's b ends 13% longer than in the measured structure from which it began. The calculation leaves out thermal and zero-point expansion.", "The magnetic order is undecided, since the lowest states are too close to rank with confidence.", "The gap depends on the order: in r²SCAN+rVV10 and on the same k-points, another state, with opposed spins and no net moment, has a gap that is 0.07 eV wider."]}, "run_times": {"this_property": ["r²SCAN+rVV10 relaxation in a fixed cell, 9 runs (58 atoms, 80 k-points, spin-polarised): from 51 s (1 step) to 3.2 min (9 steps) on 16 vCPUs (AMD EPYC), summing to 20 min.", "r²SCAN+rVV10 single point with band energies, 3 runs (58 atoms, 80 k-points, spin-polarised): from 56 s (bands at 50 k-points) to 71 s (bands at 40 k-points) on 16 vCPUs (AMD EPYC), summing to 3.2 min.", "Together these used 6.3 vCPU-hours."]}}